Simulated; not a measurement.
{"film": "amorphous In–Ga oxide (In:Ga = 1:1)", "defect": "an oxygen vacancy", "method": "Plane-wave PAW DFT in VASP 6.6.1, with the potentials In_d, Ga_d_GW, Zn, O and H, at 450 eV, in a periodic amorphous cell of about 72 metal atoms, made self-consistent at the one k-point (¼, ¼, ¼). Each run begins with a rough one in PBEsol, which in a charged cell gives a BRMIX warning, as it starts from neutral atoms. Every run is a single point at a structure that r²SCAN relaxed in our DFT code, in a cell that a learned potential had quenched. A defect's structure is a minimum from a search about one site. It needn't be the lowest there, nor its charge the stable one. The cell has one defect for about 100 O, and a uniform background cancels any charge. Its O are matched to the perfect film's by the least movement, which also names any vacant site, and a distance from the defect is from the nearest of that site and its H. r²SCAN and LAK are meta-GGAs, and HSE06 is a screened hybrid. A hyperfine coupling, as ESR or ENDOR sees it, is between the cell's one unpaired electron and a nucleus, with the atoms at rest, scalar relativity and no spin–orbit coupling. It has an isotropic (Fermi contact) part and a dipolar one, and its principal values include both. The core's polarisation is included for O, and left out for the metals. The nuclear g-factors are 5.586 for ¹H, −0.758 for ¹⁷O, 1.231 for ¹¹⁵In, 1.344 for ⁶⁹Ga and 0.350 for ⁶⁷Zn, from PySCF's table. An atom's spin is that within its own sphere, so the atoms' spins add up to less than one, and H's small sphere holds only about 37% of a neutral H atom's. The spread is the share of the atoms over which the spin lies, by the participation ratio of their spins' sizes. The pattern's standard deviation is that in field of all the ESR lines together, resolved splittings included, from the couplings of all the cell's In, Ga and H, taken as those isotopes, over all directions, at a g of 2 and in a much greater field. It isn't one line's width, and where one nucleus gives most of it, ESR may see separate lines. In, Ga and Zn count as bonded to O within 2.65, 2.35 and 2.5 Å, and to H within 2.45, 2.2 and 2.25, and H to O within 1.3.", "film's_making": "The film is modelled by 8 cubic, periodic and stoichiometric cells of 180 atoms, with no surface and no hydrogen of their own. A learned potential cooled each from a melt, at 10 K/ps from 1,900 to 700 K, at no pressure. r²SCAN relaxed the cells to zero pressure, though a cube keeps a shear stress of about 1 GPa, and aged them: it put a vacancy (neutral, and +2) or a proton at each O, or a hydride beside each metal atom, relaxed, undid that and relaxed again, and kept any form that was over 0.04 eV lower with no O–O or metal–metal bond. A wider search can still find lower ones. A sputtered or ALD film isn't made so, and its structure may differ.", "known_errors": "Such a form is almost never the stable one, and many sites have none. Of about 2,100, 99% lay over the mean of the two neighbouring charges in HSE06, and a neutral H atom by 1.7 to 3.2 eV. In eight small radicals in r²SCAN, each element's largest principal values were on average within 3% of those of PySCF with all electrons. In another, whose spin lies in a p orbital of O, r²SCAN's isotropic part there was 50% too large, and HSE06's 4%. At a Zn with spin in its d shell, the core's term that is left out can exceed the isotropic coupling. In six defects' cells in r²SCAN, four k-points moved the largest isotropic coupling by at most 3%, though in three the gap closed, so a larger cell, which wasn't tried, might not hold the electron so. LAK's and HSE06's values are at r²SCAN's structure, and would differ at their own. No second code has repeated a film.", "lab_check": "Against the largest principal values at ten nuclei, of interstitial Zn in ZnSe, H in CaF₂, muonium in MgO and the radicals ZnH, GaO and InO, HSE06's median miss was 5%, with eight within 30%, which passes our bars of 15% and three quarters. r²SCAN's was 5%, and LAK's 6%. But the only Ga and In among them, in GaO and InO, were 46 and 68% too small in HSE06, 30 and 44% in r²SCAN, and 10 and 12% in LAK. We found no measured coupling of a vacancy, or in a film.", "series": "Hyperfine couplings: oxygen vacancies in amorphous In–Ga oxide (In:Ga = 1:1)", "cell": {"name": "cell 7, site 87", "atoms_with_no_defect": "In36 Ga36 O108", "side_Å": 13.26, "film's_density_g/cm³": 6.02}, "charge": "+1", "metals_about_the_vacant_site_in_the_perfect_film": "InGa2", "atoms_within_4_Å_of_the_defect_or_described_below,_by_their_numbers_in_this_cell,_xyz_in_Å": "the vacant site: 0.00 0.00 0.00; Ga 49: 1.53 -0.16 0.78; In 10: -0.48 -1.22 -1.35; O 97: 1.47 1.63 1.17; Ga 48: -0.15 2.43 0.78; O 155: -1.32 2.12 -0.63; O 138: 1.21 -0.97 2.39; O 98: -1.12 1.66 2.25; O 76: -1.39 -1.68 2.21; O 107: -2.39 -0.59 -1.88; O 91: 3.08 -0.31 -0.24; O 95: 1.47 2.30 -1.48; O 157: -0.15 0.12 -3.23; Ga 67: -2.11 0.04 2.50; O 111: 1.19 -2.08 -2.30; O 135: 1.16 -3.06 0.66; In 26: -0.26 2.20 -2.61; O 146: -1.17 -3.19 -0.90; Ga 66: 0.30 -2.65 2.31; O 121: -3.37 0.13 1.17; Ga 43: -3.55 0.05 -0.67; In 13: 4.89 -0.06 0.99; In 14: 2.67 -0.66 3.86", "about_this_form": ["A wider search in r²SCAN has since found a lower form at this site and charge."], "electrons": "one more than O²⁻, OH⁻, H⁻ and H₂ need", "spin's_spread": {"r²SCAN": 0.045, "LAK": 0.045, "HSE06": 0.04}, "atom_with_the_most_spin_in_its_sphere": {"r²SCAN": "In 10", "LAK": "In 10", "HSE06": "In 10"}, "nuclei,_which_are_any_H_and_the_atoms_with_the_most_spin_or_contact_density": [{"nucleus": "¹¹⁵In of atom 10", "neighbours": "O at 2.08, 2.10, 2.13 and 2.33 Å; nearest metal Ga at 3.05 Å", "from_the_defect_Å": 1.89, "in_the_perfect_film": "O at 2.03, 2.08, 2.11, 2.13 and 2.32 Å; nearest metal Ga at 3.02 Å", "moved_from_there_Å": 0.17, "spin_in_s,_p_and_d": {"r²SCAN": "0.068 0.083 0.009", "LAK": "0.071 0.090 0.007", "HSE06": "0.079 0.084 0.010"}, "isotropic_coupling_MHz": {"r²SCAN": 2019, "LAK": 1979, "HSE06": 2148}, "principal_values_MHz": {"r²SCAN": [1930, 1933, 2194], "LAK": [1886, 1889, 2163], "HSE06": [2054, 2056, 2334]}}, {"nucleus": "⁶⁹Ga of atom 49", "neighbours": "O at 1.83, 1.83 and 1.86 Å; nearest metal Ga at 3.09 Å", "from_the_defect_Å": 1.72, "in_the_perfect_film": "O at 1.82, 1.83, 1.86 and 1.88 Å; nearest metal Ga at 2.78 Å", "moved_from_there_Å": 0.12, "spin_in_s,_p_and_d": {"r²SCAN": "0.043 0.077 0.012", "LAK": "0.042 0.074 0.012", "HSE06": "0.043 0.078 0.013"}, "isotropic_coupling_MHz": {"r²SCAN": 801, "LAK": 785, "HSE06": 776}, "principal_values_MHz": {"r²SCAN": [747, 749, 906], "LAK": [728, 731, 897], "HSE06": [722, 725, 883]}}, {"nucleus": "¹⁷O of atom 111", "neighbours_(and_how_many_O_each_metal_has)": "Ga at 1.91 Å (5 O), In at 2.10 Å (4 O), In at 2.22 Å (6 O), In at 2.31 Å (6 O)", "from_the_defect_Å": 3.32, "in_the_perfect_film": "Ga at 1.90 Å (5 O), In at 2.11 Å (5 O), In at 2.22 Å (6 O), In at 2.29 Å (6 O)", "moved_from_there_Å": 0.04, "spin_in_s,_p_and_d": {"r²SCAN": "0.003 0.053 0.000", "LAK": "0.003 0.053 0.000", "HSE06": "0.003 0.051 0.000"}, "isotropic_coupling_MHz": {"r²SCAN": -23.0, "LAK": -25.3, "HSE06": -23.2}, "principal_values_MHz": {"r²SCAN": [-12.5, -12.6, -43.8], "LAK": [-15.2, -15.4, -45.2], "HSE06": [-12.9, -13.0, -43.5]}}, {"nucleus": "¹⁷O of atom 91", "neighbours_(and_how_many_O_each_metal_has)": "Ga at 1.86 Å (3 O), In at 2.20 Å (6 O), In at 2.21 Å (6 O), In at 2.40 Å (6 O)", "from_the_defect_Å": 3.1, "in_the_perfect_film": "Ga at 1.88 Å (4 O), In at 2.17 Å (6 O), In at 2.20 Å (6 O), In at 2.36 Å (6 O)", "moved_from_there_Å": 0.05, "spin_in_s,_p_and_d": {"r²SCAN": "0.003 0.035 0.000", "LAK": "0.003 0.037 0.000", "HSE06": "0.003 0.033 0.000"}, "isotropic_coupling_MHz": {"r²SCAN": -23.6, "LAK": -25.1, "HSE06": -22.8}, "principal_values_MHz": {"r²SCAN": [-16.4, -16.5, -37.7], "LAK": [-17.9, -18.1, -39.4], "HSE06": [-15.9, -16.1, -36.5]}}, {"nucleus": "¹¹⁵In of atom 14", "neighbours": "O at 2.08, 2.08, 2.10, 2.10 and 2.19 Å; nearest metal Ga at 2.93 Å", "from_the_defect_Å": 4.74, "in_the_perfect_film": "O at 2.07, 2.08, 2.08, 2.10 and 2.21 Å; nearest metal Ga at 2.92 Å", "moved_from_there_Å": 0.08, "spin_in_s,_p_and_d": {"r²SCAN": "0.002 0.002 0.001", "LAK": "0.001 0.002 0.001", "HSE06": "0.002 0.002 0.001"}, "isotropic_coupling_MHz": {"r²SCAN": 46.0, "LAK": 41.1, "HSE06": 42.3}, "principal_values_MHz": {"r²SCAN": [43.2, 43.5, 51.2], "LAK": [38.1, 38.5, 46.6], "HSE06": [39.6, 39.9, 47.3]}}, {"nucleus": "¹¹⁵In of atom 13", "neighbours": "O at 2.11, 2.12, 2.15, 2.16, 2.21 and 2.43 Å; nearest metal Ga at 2.94 Å", "from_the_defect_Å": 4.99, "in_the_perfect_film": "O at 2.11, 2.11, 2.15, 2.17, 2.20 and 2.44 Å; nearest metal Ga at 2.93 Å", "moved_from_there_Å": 0.04, "spin_in_s,_p_and_d": {"r²SCAN": "0.002 0.001 0.001", "LAK": "0.002 0.001 0.001", "HSE06": "0.002 0.001 0.001"}, "isotropic_coupling_MHz": {"r²SCAN": 48.5, "LAK": 41.6, "HSE06": 43.5}, "principal_values_MHz": {"r²SCAN": [46.5, 46.8, 52.1], "LAK": [39.5, 39.8, 45.5], "HSE06": [41.7, 41.9, 47.0]}}], "ESR_pattern's_standard_deviation_mT": {"whole": {"r²SCAN": 210.2, "LAK": 206.1, "HSE06": 223.2}, "without_the_nucleus_that_adds_most": {"r²SCAN": 33.3, "LAK": 32.4, "HSE06": 32.2}}, "run_times": ["r²SCAN single point with spin, and hyperfine couplings, in VASP (179 atoms): 2,372 s on 16 vCPUs (AMD EPYC).", "LAK single point with spin, and hyperfine couplings, in VASP (179 atoms): 2,800 s on 16 vCPUs (AMD EPYC).", "HSE06 single point with spin, and hyperfine couplings, in VASP (179 atoms): 3,205 s on 32 vCPUs (Intel Xeon)."]}